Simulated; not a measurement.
{"formula": "Sb2AsTe", "space_group": "R-3m", "property": "Mössbauer parameters", "of": {"nucleus": "121Sb"}, "method": {"name": "r²SCAN+rVV10", "program": "dft", "known_error": "In our tests its isomer shifts missed 16 measured ones by 0.5 mm/s on average, and its quadrupole couplings missed 83 measured ones of various elements, three of them Sb's, by 10% in the median."}, "notes": ["The parameters are for atoms at rest. Velocities are for the γ ray of 37.13 keV. The coupling is eQVzz, for the ground level's tabulated quadrupole moment Q of −543 mb (Stone, IAEA, INDC(NDS)-0833, 2021).", "The isomer shift is against InSb, from the density at the nucleus by a straight line that is fitted to the measured shifts of 16 sites. In our tests that line put InSb itself at +0.47 mm/s, and not at zero. How well it ranks similar crystals hasn't been tested.", "Spin–orbit coupling is left out, which can move the gradients at and beside Sb and Te. In our tests it moved some heavy elements' by next to nothing, and Bi's in Bi₂Se₃ by over half."], "caution": "Some of these results are doubtful; see the notes after them.", "values": {"sites": {"Sb": {"isomer_shift_mm_per_s": -4.13, "quadrupole_coupling_mm_per_s": -0.56, "Vzz_1e21_V_per_m2": 1.28, "asymmetry": 0, "Vzz_axis": "along c"}}}, "structure": {"cell": {"a": 4.245, "c": 21.021}, "sites": [["Sb", "6c", 0, 0, 0.2587], ["As", "3a", 0, 0, 0], ["Te", "3b", 0, 0, 0.5]], "relaxed_in": "r²SCAN+rVV10", "starting_structure": "a calculated one from the Alexandria database"}, "ground_state": {"method": "r²SCAN+rVV10", "program": "dft", "energy_above_hull_meV_per_atom": 106, "magnetic_order": "none"}, "notes_on_the_results": {"notes": ["At Sb, a coarser mesh of k-points changes the quadrupole coupling by 0.05 mm/s.", "By Löwdin's projections, Sb's valence shell holds 1.85 s and 2.95 p electrons, of which the p orbital along the axis of Vzz holds 0.98 electrons, and the two across it 0.99 each on average. These counts move charge from anions to cations, so they compare only between sites with like neighbours, and to about 0.03 electron. In our tests an imbalance of under 0.2 electron followed the gradient poorly. In a few test crystals an s electron was worth about −19 mm/s of shift, and a p electron +1."]}, "run_times": {"this_property": ["r²SCAN+rVV10 single point with electric field gradients, 2 runs (4 atoms): 10 s (4,000 k-points) and 16 s (8,788 k-points) on 16 vCPUs (AMD EPYC).", "r²SCAN+rVV10 single point (4 atoms, 2,048 k-points): 25 s on 4 vCPUs (AMD EPYC).", "Together these used 8.6 vCPU-minutes."]}}